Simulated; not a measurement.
{"formula": "La5Pt", "space_group": "Cm", "property": "magnetic moments under pressure", "method": {"name": "r²SCAN, from cells of slightly less and more volume with the shape and atoms relaxed, at 0 K", "program": "dft", "known_error": "In our tests of r²SCAN on three strongly magnetic metals, the net moment's fall with pressure was within 12% of the measured one in two of them, but three times too small in YFe₂, and in 29 crystals whose d ln m/d ln V was 1 or more, another meta-GGA found no magnetic order in half, and typically differed by a factor of two in the rest."}, "notes": ["The values leave out spin–orbit coupling.", "The remaining notes are on the crystal's structure and ground state.", "r²SCAN can give a metal moments that are too large, or that the real one lacks, and can choose the wrong order."], "caution": "Some of these results are doubtful; see the notes after them.", "structure": {"cell": {"a": 12.641, "b": 3.835, "c": 9.036, "beta": 105.9}, "sites": [["La", "2a", 0, 0, 0], ["La", "2a", 0.0625, 0, 0.4294], ["La", "2a", 0.2987, 0, 0.187], ["La", "2a", 0.3716, 0, 0.6355], ["La", "2a", 0.6828, 0, 0.8013], ["Pt", "2a", 0.7406, 0, 0.4062]], "relaxed_in": "r²SCAN", "starting_structure": "a calculated one from the Alexandria database"}, "values": {"log_moment_slope_with_log_volume": 1.95, "hydrostatic_bulk_modulus_GPa": 21.3}, "ground_state": {"method": "r²SCAN", "program": "dft", "energy_above_hull_meV_per_atom": 79, "magnetic_order": "ferrimagnetic"}, "notes_on_the_results": {"notes": ["With 2% less and more volume (steps of 0.02 in ln V), and the shape and atoms relaxed, in the same magnetic order, the pressure changes by +0.41 and −0.44 GPa, which is a bulk modulus of 21.3 GPa. Each 1% of volume changes a by 0.25%, b by 0.23% and c by 0.41%, and the angles too.", "The integral of the spin density's size, which is 0.47 μB per atom, changes by −4.43% when squeezed and by +3.35% when stretched, so d ln m/d ln V is 1.95. The net moment changes by −0.040 and +0.037 μB per formula unit.", "In this method a strain lowers the structure's energy, so it is mechanically unstable, and these results are for it with its symmetry kept."]}, "run_times": {"this_property": ["r²SCAN relaxation in a fixed cell, 9 runs (6 atoms, 480 k-points, spin-polarised): from 3.3 min (4 steps) to 6.9 min (5 steps) on 16 vCPUs (Intel Xeon), summing to 45 min."]}}